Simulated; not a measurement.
{"formula": "La4Cu2O", "space_group": "I4/mmm", "property": "electric field gradients and quadrupole couplings", "method": {"name": "r²SCAN", "program": "dft", "known_error": "In our tests on 74 crystals, 83 quadrupole couplings of various elements lay typically 10% from the measured ones, and within 25% four times in five, though small ones can be far off."}, "notes": ["The gradients are for atoms at rest. Vzz is the tensor's principal value of largest size. A coupling is the size of eQVzz/h, for the isotope's tabulated quadrupole moment Q (Stone, IAEA, INDC(NDS)-0833, 2021). A site's number counts its element's sites in the structure's order."], "caution": "Some of these results are doubtful; see the notes after them.", "values": {"sites": {"La1": {"Vzz_1e21_V_per_m2": -13.8, "asymmetry": 0.16, "isotope": "139La", "quadrupole_coupling_size_MHz": 68.8, "highest_NQR_line_MHz": 14.7}, "La2": {"Vzz_1e21_V_per_m2": -4.18, "asymmetry": 0.0, "isotope": "139La", "quadrupole_coupling_size_MHz": 20.8, "highest_NQR_line_MHz": 4.46}, "Cu": {"Vzz_1e21_V_per_m2": 7.17, "asymmetry": 0.0, "Vzz_axis": "along c (towards a neighbouring La)", "isotope": "63Cu", "quadrupole_coupling_size_MHz": 38.2, "highest_NQR_line_MHz": 19.1}, "O": {"Vzz_1e21_V_per_m2": 3.19, "asymmetry": 0.0, "isotope": "17O", "quadrupole_coupling_size_MHz": 1.98, "highest_NQR_line_MHz": 0.593}}}, "structure": {"cell": {"a": 4.993, "c": 14.35}, "sites": [["La", "4c", 0, 0.5, 0], ["La", "4e", 0, 0, 0.1901], ["Cu", "4e", 0, 0, 0.3815], ["O", "2a", 0, 0, 0]], "relaxed_in": "r²SCAN", "starting_structure": "a calculated one from the Alexandria database"}, "ground_state": {"method": "r²SCAN", "program": "dft", "energy_above_hull_meV_per_atom": 45, "magnetic_order": "none"}, "notes_on_the_results": {"notes": ["By Löwdin's projections, Cu's d orbitals hold 9.66 electrons, and dxy + dx²−y² − (dxz + dyz)/2 − dz² is +0.03, with z along the axis of Vzz. These counts move charge from anions to cations, so they compare only between sites with like neighbours, and to about 0.03 electron. A positive imbalance makes Vzz more positive, but uneven p orbitals, which aren't counted, often outweigh it.", "At La1, La2 and O, a coarser mesh of k-points may change the gradient by up to a quarter, or by 0.04 × 10²¹ V/m² where it is small."]}, "run_times": {"this_property": ["r²SCAN single point with electric field gradients (7 atoms, 2,304 k-points): 14 s on 16 vCPUs (AMD EPYC).", "r²SCAN single point with electric field gradients (7 atoms, 972 k-points): 19 s on 4 vCPUs (AMD EPYC).", "r²SCAN single point (7 atoms, 512 k-points): 24 s on 4 vCPUs (AMD EPYC).", "Together these used 6.6 vCPU-minutes."]}}